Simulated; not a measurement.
{"formula": "VNi12Sb3", "space_group": "P4/mmm", "property": "orbital make-up of the electronic states", "method": {"name": "r²SCAN, with Löwdin's projections of the states", "program": "our DFT code", "known_error": "In our tests on 61 crystals, our DFT code and VASP agreed within 0.05 eV on a centre and 1 point on a share nine times in ten, but another choice of orbitals often changes a share by 10 to 60% of itself, and typically moves a centre by 0.1 eV, or by 0.3 for an early metal's d and 0.7 for a metal's p."}, "notes": ["Our DFT code projects the states on free atoms' orbitals, made orthogonal by Löwdin's method, and our own script averages over energy, so counts and shares are approximate.", "A shell's centre is the mean energy of the middle 80% of its filled states, over all its element's atoms, and its marks are the means around their 10% and 90% points. Its count includes its share of the bonds, so a formally empty shell has one too.", "Energies are from the Fermi level, and states are counted down to −12 eV, or −17 for V 3d, Sb 5s and Sb 5p. A shell may have gaps between its marks, so its centre is a mean and needn't be a level. Weight in a distant band can pull a mark far out, and the centre too.", "Densities of states are of both spins, and are converged to about 5%, except beside narrow peaks and in dips. Those at the Fermi level are averaged over about 0.1 eV, so beside a steep edge they take in its tail.", "The rest of the states lies in shells that aren't named, such as most elements' outer s, or in no orbital, as between the atoms. Most metals' empty p shells aren't projected on, so their neighbours' counts and shares take in part of that weight.", "These states are calculated without spin–orbit coupling, which would split Sb 5p."], "caution": "The crystal's structure or ground state is in some doubt; see the notes after the results.", "structure": {"cell": {"a": 3.658, "c": 14.554}, "sites": [["V", "1a", 0, 0, 0], ["Ni", "1c", 0.5, 0.5, 0], ["Ni", "1d", 0.5, 0.5, 0.5], ["Ni", "2h", 0.5, 0.5, 0.2432], ["Ni", "4i", 0, 0.5, 0.1127], ["Ni", "4i", 0, 0.5, 0.3718], ["Sb", "1b", 0, 0, 0.5], ["Sb", "2g", 0, 0, 0.2439]], "relaxed_in": "r²SCAN", "starting_structure": "a calculated one from the Alexandria database"}, "values": {"filled_shells": {"V 3d": {"electrons_per_atom": 3.9, "centre_eV": -2.97, "lower_mark_eV": -4.8, "upper_mark_eV": -0.9}, "Ni 3d": {"electrons_per_atom": 8.9, "centre_eV": -2.18, "lower_mark_eV": -4.0, "upper_mark_eV": -0.8}, "Sb 5s": {"electrons_per_atom": 1.6, "centre_eV": -11.13, "lower_mark_eV": -12.8, "upper_mark_eV": -4.8}, "Sb 5p": {"electrons_per_atom": 3.6, "centre_eV": -5.46, "lower_mark_eV": -7.7, "upper_mark_eV": -2.2}}, "states_at_the_fermi_level_per_eV_per_atom": 0.76, "mean_states_per_eV_per_atom_in_ranges_from_the_fermi_level": {"−1.5 to 0 eV": 1.48, "−0.3 to 0 eV": 0.69, "0 to 0.3 eV": 0.9, "0 to 1.5 eV": 0.68}, "shares_at_the_fermi_level_percent": {"Ni 3d": 72, "Sb 5p": 13, "V 3d": 10, "Sb 5s": 1, "the rest": 4}, "states_at_the_fermi_level_per_eV_per_atom_of_its_element": {"V 3d": 1.23, "Ni 3d": 0.73, "Sb 5s": 0.021, "Sb 5p": 0.52}}, "ground_state": {"method": "r²SCAN", "program": "our DFT code", "energy_above_hull_meV_per_atom": 42, "magnetic_order": "ferromagnetic", "kind_of_order_is_decided_in_this_method": false}, "notes_on_the_results": {"notes": ["Within 1.5 eV of the Fermi level the density of states, per eV and atom and averaged over about 0.1 eV, is highest (3.37) at the lower end of that range. Within 1.5 eV of the Fermi level it is lowest (0.36) at the upper end of that range.", "The remaining notes are on the crystal's structure and ground state.", "The magnetic order is undecided, since the lowest states are too close to rank with confidence. DFT often gives a metal weak moments that the real one lacks, so this one's may not be real."]}, "run_times": {"this_property": ["Our DFT code, r²SCAN single point with density of states (16 atoms, 300 k-points, 1,620-point k-mesh for the density of states, spin-polarised): 87 s on 16 vCPUs (AMD EPYC)."]}}